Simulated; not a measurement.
{"formula": "BaCl2·H2O", "space_group": "Pnma", "property": "orbital make-up of the electronic states", "method": {"name": "r²SCAN, with Löwdin's projections of the states", "program": "our DFT code", "known_error": "In our tests on 61 crystals, our DFT code and VASP agreed within 0.05 eV on a centre and 1 point on a share nine times in ten, but another choice of orbitals often changes a share by 10 to 60% of itself, and typically moves a centre by 0.1 eV, or by 0.3 for an early metal's d and 0.7 for a metal's p."}, "notes": ["Our DFT code projects the states on free atoms' orbitals, made orthogonal by Löwdin's method, and our own script averages over energy, so counts and shares are approximate.", "A shell's centre is the mean energy of the middle 80% of its filled states, over all its element's atoms, and its marks are the means around their 10% and 90% points. Its count includes its share of the bonds, so a formally empty shell has one too.", "What a shell has below the lowest energy that is counted, as in the 2s bands of N, O and F, is left out, so its count can be short.", "Energies are from the valence-band top, and states are counted down to −12 eV, or −17 for Ba 5p. A shell may have gaps between its marks, so its centre is a mean and needn't be a level. Weight in a distant band can pull a mark far out, and the centre too.", "The shares of the highest filled and the lowest empty state are means over any states that are degenerate with them. Those within 0.3 eV can differ, since a flatter band nearby can outweigh that state.", "The empty d shell of Ba is projected on for the shares, and not for the counts.", "The d shell of Ba is wide enough to take in part of the neighbours' states, so its weight in the filled states can be too high.", "These states are calculated without spin–orbit coupling, which would split Ba 5p.", "The remaining notes are on the crystal's structure and ground state.", "The gap in r²SCAN is typically 20 to 30% too narrow, by our tests."], "caution": "Some of these results are doubtful; see the notes after them.", "structure": {"cell": {"a": 11, "b": 4.515, "c": 9.124}, "sites": [["Ba", "4c", 0.1916, 0.25, 0.1013], ["O", "4c", 0.1535, 0.25, 0.5912], ["H", "4c", 0.0824, 0.25, 0.6551], ["H", "4c", 0.1185, 0.25, 0.494], ["Cl", "4c", 0.3783, 0.25, 0.8297], ["Cl", "4c", 0.3967, 0.25, 0.377]], "relaxed_in": "r²SCAN", "starting_structure": "a calculated one from the Materials Project"}, "values": {"filled_shells": {"Ba 5p": {"electrons_per_atom": 6.0, "centre_eV": -10.22, "lower_mark_eV": -10.4, "upper_mark_eV": -9.9}, "O 2p": {"electrons_per_atom": 5.1, "centre_eV": -4.07, "lower_mark_eV": -7.2, "upper_mark_eV": -1.5}, "H 1s": {"electrons_per_atom": 0.4, "centre_eV": -6.75, "lower_mark_eV": -7.3, "upper_mark_eV": -3.6}, "Cl 3p": {"electrons_per_atom": 5.8, "centre_eV": -0.8, "lower_mark_eV": -1.5, "upper_mark_eV": -0.3}}, "shares_within_0.3_eV_of_the_valence_band_top_percent": {"Cl 3p": 95, "O 2p": 3, "Ba 5d": 1, "the rest": 1}, "shares_within_0.3_eV_of_the_conduction_band_bottom_percent": {"Ba 5d": 37, "H 1s": 11, "Cl 3p": 2, "O 2p": 2, "the rest": 48}, "shares_of_the_highest_filled_state_percent": {"Cl 3p": 95, "O 2p": 3, "Ba 5d": 1, "the rest": 1}, "shares_of_the_lowest_empty_state_percent": {"H 1s": 14, "Ba 5d": 3, "O 2p": 2, "the rest": 80}}, "ground_state": {"method": "r²SCAN", "program": "our DFT code", "energy_above_hull_meV_per_atom": 1, "magnetic_order": "none"}, "notes_on_the_results": {"notes": ["The highest energy at which Ba 5p holds most of the states is −9.92 eV, and the next band begins 2.60 eV above that.", "The rest of the states lies in shells that aren't named, such as most elements' outer s, or in no orbital, as between the atoms. At the conduction-band bottom it is so large that the named shells are a poor description. Most metals' empty p shells aren't projected on, so their neighbours' counts and shares take in part of that weight."]}, "run_times": {"this_property": ["Our DFT code, r²SCAN single point with density of states, 2 runs (24 atoms, 54 k-points, 360-point k-mesh for the density of states): 29 to 45 s each on 16 vCPUs.", "Of these, the runs added for the analysis of the shells (methods run: r²SCAN) used 7.7 vCPU-minutes.", "Of these, the runs added for the analysis of the band edges (methods run: r²SCAN) used 12 vCPU-minutes.", "A calculation may also rest on runs that weren't added for it."]}}